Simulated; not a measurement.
{"formula": "CaGe4O9", "space_group": "C2", "property": "piezoelectric response", "method": {"name": "r²SCAN, from the Berry phases and stresses of strained cells, the Born charges and the vibrations at Γ, at 0 K", "program": "dft", "known_error": "In our tests of r²SCAN on three crystals like wurtzite, d₃₃ was 2 to 20% from the measured one, and a soft crystal's coefficients, or those whose electrons' and atoms' parts largely cancel, can be much further off."}, "notes": ["The coefficients are the independent ones of one domain, in Voigt's notation, with x along a and y in the plane of a and b. e is for a held strain, and d for a free crystal.", "The remaining notes are on the crystal's structure and ground state.", "The gap in r²SCAN is typically 20 to 30% too narrow, by our tests."], "structure": {"cell": {"a": 7.208, "b": 11.119, "c": 4.715, "beta": 116.13}, "sites": [["Ca", "2a", 0, 0, 0], ["Ge", "2a", 0, 0.6865, 0], ["Ge", "2b", 0, 0.5105, 0.5], ["Ge", "4c", 0.2249, 0.286, 0.3173], ["O", "2a", 0, 0.2295, 0], ["O", "4c", 0.1051, 0.8168, 0.8467], ["O", "4c", 0.1441, 0.5718, 0.8755], ["O", "4c", 0.2017, 0.4211, 0.4918], ["O", "4c", 0.2218, 0.6731, 0.4023]], "relaxed_in": "r²SCAN", "starting_structure": "a calculated one from the Open Quantum Materials Database"}, "values": {"largest_longitudinal_e_C_per_m2": 1.25, "largest_longitudinal_d_pC_per_N": 12.0, "largest_shear_d_pC_per_N": 25.4, "size_of_hydrostatic_d_pC_per_N": 5.9, "largest_longitudinal_g_mV_m_per_N": 102, "largest_thickness_coupling_k2_percent": 8.2, "largest_shear_thickness_coupling_k2_percent": 16.8, "largest_clamped_film_e31f_C_per_m2": 0.82, "largest_harvesting_figure_GPa": 5.9, "e_C_per_m2": {"e14": -0.04, "e16": -0.79, "e21": -0.45, "e22": -1.22, "e23": -0.13, "e25": -0.1, "e34": -0.43, "e36": -0.14}, "d_pC_per_N": {"d14": -6.4, "d16": -22.6, "d21": -0.5, "d22": -7.7, "d23": 2.3, "d25": -2.2, "d34": -8.8, "d36": -7.2}, "elastic_constants_GPa": {"C11": 188, "C12": 80.4, "C13": 99.7, "C22": 185, "C23": 94.1, "C33": 255, "C44": 61.6, "C55": 73.0, "C66": 39.4, "C15": -10.4, "C25": -14.4, "C35": -22.6, "C46": -15.9}}, "ground_state": {"method": "r²SCAN", "program": "dft", "energy_above_hull_meV_per_atom": 27, "magnetic_order": "none"}, "notes_on_the_results": {"notes": ["The longitudinal e is largest in size along (x, y, z) = (0.44, 0.89, 0.11), at −1.25 C/m². Of that, −0.02 comes from the electrons with the atoms held, and −1.23 from the atoms' shifts.", "A plate's most nearly longitudinal thickness vibration has a coupling k² of up to 8.2%, with the plate's normal along (x, y, z) = (0.54, 0.81, 0.21). Along it, the static permittivity with the cell held is 11.8, and the stiffness against stretching is 163 GPa. A shear thickness vibration's k² is up to 16.8%, with the normal along (x, y, z) = (0.94, 0.00, 0.35). Its motion is along (x, y, z) = (0.00, 1.00, 0.00), with an e of 0.80 C/m² in size and a stiffness at zero field of 31.6 GPa. The static permittivity along that normal is 11.3.", "In a film that its substrate holds in the plane, the transverse coefficient e₃₁,f, which is the charge on its faces for a stretch in the plane, is up to 0.82 C/m² in size, with the film's normal along (x, y, z) = (0.76, 0.43, 0.49). With that normal, e₃₁,f is +0.82 C/m² for a stretch along (x, y, z) = (−0.57, 0.79, 0.20), against +0.44 for one across that. Of the +0.82, −0.03 comes from the electrons with the atoms held, and +0.85 from the atoms' shifts, to which the vibration at 102 cm⁻¹ (62% Ca, 23% Ge and 15% O, by kinetic energy) gives +0.49. The harvesting figure e₃₁,f²/ε is up to 5.9 GPa, with the normal along (x, y, z) = (0.76, 0.44, 0.48), where the film's relative permittivity is 12.9.", "In size, the largest longitudinal d is 12.0 pC/N, along (x, y, z) = (0.68, 0.68, 0.27). The largest voltage coefficient g of a plate with electrodes on its faces, which is d over the free crystal's permittivity, both along its normal, is 102 mV m/N, along (x, y, z) = (0.68, 0.68, 0.26). The largest shear coefficient of any cut is 25.4 pC/N in size, with the field along (x, y, z) = (0.92, 0.00, 0.38), and the shear in a plane that contains the field. The hydrostatic coefficient, which is the polarisation that an equal pressure on all sides gives, is 5.9 pC/N in size. For a field along the polar axis, in whichever sense gives the larger result, the least of the three principal strain coefficients is −2.7 pC/N."]}, "run_times": {"this_property": ["r²SCAN DFPT Γ-point phonons, permittivity and Born charges with their ground state (14 atoms, 60 k-points, further k-points of its own for the field's response): 36 s on 16 vCPUs (AMD EPYC).", "r²SCAN single point with Berry-phase polarisation, 9 runs (14 atoms, 96 k-points): 33 to 52 s each on 4 vCPUs (AMD EPYC), summing to 6.3 min.", "Together these used 35 vCPU-minutes."]}}